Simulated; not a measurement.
{"formula": "TiRhIn", "space_group": "P4/mmm", "property": "magnetic moments under pressure", "method": {"name": "r²SCAN, from cells of slightly less and more volume with the shape and atoms relaxed, at 0 K", "program": "dft", "known_error": "In our tests of r²SCAN on three strongly magnetic metals, the net moment's fall with pressure was within 12% of the measured one in two of them, but three times too small in YFe₂, and in 29 crystals whose d ln m/d ln V was 1 or more, another meta-GGA found no magnetic order in half, and typically differed by a factor of two in the rest."}, "caution": "The crystal's structure or ground state is in some doubt; see the notes after the results.", "values": {"log_moment_slope_with_log_volume": 4.32, "hydrostatic_bulk_modulus_GPa": 137}, "structure": {"cell": {"a": 2.997, "c": 11.317}, "sites": [["Ti", "2g", 0, 0, 0.3035], ["Rh", "2h", 0.5, 0.5, 0.1688], ["In", "1a", 0, 0, 0], ["In", "1d", 0.5, 0.5, 0.5]], "relaxed_in": "r²SCAN", "starting_structure": "a calculated one from the Alexandria database"}, "ground_state": {"method": "r²SCAN", "program": "dft", "energy_above_hull_meV_per_atom": 77, "magnetic_order": "antiferromagnetic"}, "notes_on_the_results": {"notes": ["With 2% less and more volume (steps of 0.02 in ln V), and the shape and atoms relaxed, in the same magnetic order, the pressure changes by +2.86 and −2.61 GPa, which is a bulk modulus of 137 GPa. Each 1% of volume changes a by 0.28% and c by 0.44%.", "The integral of the spin density's size, which is 0.15 μB per atom, changes by −9.73% when squeezed and by +7.56% when stretched, so d ln m/d ln V is 4.32.", "The remaining notes are on the crystal's structure and ground state.", "Only some starts reach its moments, and DFT often gives such a metal moments that the real one lacks, so this one's may not be real."]}, "run_times": {"this_property": ["r²SCAN relaxation in a fixed cell, 5 runs (6 atoms, 864 k-points, spin-polarised): from 11 s (1 step) to 30 s (3 steps) on 16 vCPUs, summing to 1.7 min."]}}